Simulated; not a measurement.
{"formula": "CsRb2PaO4", "space_group": "C2/m", "property": "effective masses", "method": {"name": "r²SCAN without spin–orbit coupling or phonons, as the bare bands' conductivity masses, averaged over each edge's carriers at 300 K", "program": "The DFT code and BoltzTraP2 26.3.1"}, "notes": ["A carrier's mass is the harmonic mean over directions.", "The distance to the next band is the least at one k-point, among the states within 0.1 eV of the edge.", "A density-of-states mass gives the effective density of states at 300 K, and can lie under the conductivity mass where a band isn't parabolic.", "In reality an actinide's 5f bands are much changed by spin–orbit coupling and by correlation, which are left out, so the figures for any edge that is made of them are only a rough guide.", "Coordinates of k are in the reciprocal axes of the conventional cell.", "The remaining notes are on the crystal's structure and ground state.", "Few compounds of Pa have been made, so a missing competing phase is likelier than usual.", "Where empty 5f levels set the gap, that in r²SCAN can be far narrower than a hybrid functional's, and we haven't tested it against measurement.", "With spin–orbit coupling a gap in r²SCAN is usually too narrow, so it needn't be nearer the real one than the gap without."], "caution": "Some of these results are doubtful; see the notes after them.", "values": {"electron_mass_mₑ": 1.8, "electron_masses_by_direction_mₑ": {"along b": 1.1, "at 22° from [10−1]": 1.7, "at 10° from [101]": 5.3}, "electron_density_of_states_mass_mₑ": 1.6, "effective_density_of_conduction_states_at_300_K_per_cm3": 5.2e+19, "conduction_bottom_at": "Γ", "distance_to_the_next_conduction_band_eV": 0.12, "hole_mass_mₑ": 4.1, "hole_masses_by_direction_mₑ": {"at 3° from c": 1.8, "along b": 6.7, "at 3° from the normal to the bc plane": 40}, "hole_density_of_states_mass_mₑ": 5.7, "effective_density_of_valence_states_at_300_K_per_cm3": 3.4e+20, "valence_top_at": "zone-boundary point k = (1, 0, 0)", "distance_to_the_next_valence_band_eV": 0.49}, "structure": {"cell": {"a": 12.967, "b": 3.673, "c": 7.296, "beta": 101.66}, "sites": [["Cs", "2a", 0, 0, 0], ["Rb", "4i", 0.2541, 0, 0.7364], ["Pa", "2d", 0, 0.5, 0.5], ["O", "4i", 0.0902, 0, 0.4178], ["O", "4i", 0.4009, 0, 0.2423]], "relaxed_in": "r²SCAN", "starting_structure": "a calculated one from the Alexandria database"}, "ground_state": {"method": "r²SCAN", "program": "dft", "energy_above_hull_meV_per_atom": 3, "magnetic_order": "none"}, "notes_on_the_results": {"on_the_method": {"known_error": "We have no test on bands as narrow as its holes', whose masses depend strongly on the functional, and whose real carriers often hop as small polarons."}}, "run_times": {"this_property": ["r²SCAN single point with band energies, 2 runs (8 atoms, 60 k-points): 12 s (bands at 102 k-points) and 13 s (bands at 112 k-points) on 4 vCPUs (Intel Xeon).", "r²SCAN single point with band energies, 3 runs (8 atoms, 60 k-points): from 12 s (bands at 320 k-points) to 19 s (bands at 293 k-points) on 16 vCPUs (Intel Xeon), summing to 44 s.", "BoltzTraP2, band interpolation and Boltzmann transport (8 atoms, 3 bands, 475 irreducible k-points): 8 s on 4 vCPUs (AMD EPYC).", "Together these used 14 vCPU-minutes."]}}